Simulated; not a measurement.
{"property": "hyperfine couplings of a paramagnetic defect, as ESR and ENDOR would see them", "host": "hafnon, HfSiO₄", "formula": "HfSiO4", "defect": "Al on a site of Si next to N on a site of O", "symbol": "Al_Si–N_O", "charge": 1, "spin_S": "1/2", "method": "Every coupling is calculated by DFT, and not measured, in the plane-wave PAW program VASP 6.6.1 (a patched build), with the tensors as in Szász, Hornos, Marsman and Gali (Phys. Rev. B 88, 075202). Each is under its method's name: the screened hybrid HSE06; DD-PBE0, an unscreened hybrid with a share of 1/ε∞ = 0.269 of exact exchange (with ε∞ from r²SCAN in our DFT code); the meta-GGA r²SCAN; or the GGA PBEsol. With less exact exchange a trapped carrier tends to spread further. The cell has 180 sites, on r²SCAN's lattice from our DFT code, with the Γ point alone, a cutoff of 400 eV and the PAW files Al_GW, Hf_sv, N, O and Si_GW. The starting structure and the spin came from an earlier search over sites, shapes and spins, in r²SCAN and HSE06 in our DFT code. HSE06 relaxed it at that spin, aiming at forces under 0.05 eV/Å. Each method was then made self-consistent at that one structure and spin, from HSE06's orbitals. The contact term includes VASP's perturbative term for the core's polarisation at N and O, which VASP finds with a GGA's potential in every method. It leaves out the frozen core's polarisation at Al, Hf and Si. No quadrupole coupling is given for Hf, as the field gradient there depends too much on the PAW file or on spin–orbit coupling. The calculation is scalar-relativistic, with no spin–orbit coupling, and so has no g shift and no orbital term. It has no vibrations either. Nuclear spins, moments and abundances are from EasySpin's table, after Stone (IAEA INDC(NDS)-0658 and 0650).", "lab_check": "For nuclei other than transition-metal guests' own, the method passed its check against 73 measured couplings of 45 centres: HSE06's median error in a coupling's size was 7%, with 65 within 30%. DD-PBE0's was 7%, r²SCAN's 10% and PBEsol's 19%. HSE06's median error in 16 measured quadrupole couplings' sizes was 8%, and 58 of 71 centres had the point group of their source's model. Signs weren't checked, and many of the measured values were read from abstracts or from others' tables. Another 8 measured centres have no finished calculation.", "known_error": "In tests in HSE06 on a few centres, the largest coupling of the atom with the most spin changed by up to 7% in a cell twice as large (5 centres, in SiC, AlN, Si₃N₄ and HfO₂), by up to 3% with a higher cutoff and finer grids (9 centres), and by under 1% when relaxed further (10). In the first two of those tests, weaker couplings changed by up to 11% and 6%. All of those were at the Γ point. For five more centres in smaller cells of InGaZnO₄, In₂O₃ and ZnO, three of them at a mean-value point, the higher cutoff and finer grids changed none by over 4%. In narrower gaps the spin reaches further, and the errors are larger: for Se⁺ in Si, in PBEsol, 512 sites on a mesh changed the nearest Si's coupling by about 20%, and a weaker one by over a factor of two. Each PAW file was tested on a few small radicals or free ions, against all-electron X2C in PySCF in the same functional, with the coupling's operator by our own code. Each isotope below has VASP's error in a for the worst test with s-like spin, and for the worst with pure p or d spin, whose a comes from polarisation alone, where there was such a test. Those errors are percentages of the all-electron HSE06 value, and a positive one lies on the side away from zero. With p or d spin, much of r²SCAN's and PBEsol's difference from HSE06 in a is this error in the core's treatment, so b and the atoms' spins compare the functionals more fairly. The field gradients weren't tested in that way. Quadrupole couplings of B, Zn, Ga, Ge and In may be somewhat off. Searching 61 defects again, with three times the random moves, found a lower state at 7 of their 183 stable charges (4%).", "definitions": "Couplings are for H = S·A·I, with the state's whole spin S, and include the sign of the isotope's magnetic moment. The isotropic part a is the contact term. The axial part b is half of the dipolar principal value of largest size, so an axial tensor has a + 2b along its axis and a − b across it. At g = 2, 28.0 MHz splits a line by 1 mT. Vzz is the electric field gradient's principal value of largest size, and η is |Vxx − Vyy|/|Vzz|. In the methods other than HSE06, b and Vzz are from the principal values whose axes lie nearest to HSE06's. An atom's spin is the net spin, in electrons, of all the space that is nearer to it than to any other atom, so a vacancy's is shared among its neighbours. The parts by angular momentum are those within its PAW sphere, which misses much of a diffuse orbital and can take in some of a neighbour's. Places are in Å from the defect's middle. They and the axes are in the Cartesian frame of the primitive cell below. A small v is a vacancy.", "notes": ["In the search this charge was never the lowest, at any Fermi level in the gap, so it would be seen only out of equilibrium, as after light or irradiation.", "The quadrupole coupling of Al may be somewhat too small, through its PAW file."], "structure_in_HSE06": {"in_words": "One Al lies on a 4-fold site of Si, with 3 O at 1.69 to 1.71 Å and 1 N at 1.94 Å. One N lies 0.95 Å from a 3-fold site of O, with 1 O at 1.43 Å, 1 Al at 1.94 Å and 1 Hf at 2.15 Å. Those two atoms are 1.94 Å apart.", "atoms_as_element_x_y_z_spin": ["Al 0.19 -0.91 -0.29 0.00", "N -0.19 0.91 0.29 0.83", "O -0.79 1.88 -0.56 0.05", "O -1.02 -1.00 -1.47 0.00", "O 1.52 -0.85 -1.36 0.01", "O 0.27 -1.94 1.07 0.00", "Hf 0.36 2.63 1.45 -0.01", "O 1.53 2.49 -0.56 0.05", "Si 0.44 2.34 -1.73 0.01", "O -1.79 2.49 1.68 0.01", "O -3.00 0.35 0.23 0.01", "O 0.29 1.20 3.15 0.00", "Hf 0.27 -0.91 -3.21 0.00"]}, "spin_on_all_atoms_by_element": {"HSE06": {"Al": 0.0, "Hf": 0.0, "N": 0.83, "O": 0.16, "Si": 0.01}, "DD-PBE0": {"Al": 0.0, "Hf": 0.0, "N": 0.84, "O": 0.15, "Si": 0.01}, "r²SCAN": {"Al": 0.0, "Hf": -0.01, "N": 0.81, "O": 0.18, "Si": 0.01}, "PBEsol": {"Al": 0.0, "Hf": 0.0, "N": 0.75, "O": 0.24, "Si": 0.01}}, "isotopes": {"¹⁴N": {"I": "1", "γ/2π_MHz/T": 3.078, "Q_barn": 0.02044, "natural_abundance_percent": 99.632, "tests_on_radicals": {"with s-like spin": {"all_electron_a_in_HSE06_MHz": 127, "VASP's_error_percent": {"HSE06": 2, "r²SCAN": 13, "PBEsol": 5}}, "with pure p spin": {"all_electron_a_in_HSE06_MHz": 26.2, "VASP's_error_percent": {"HSE06": 6, "r²SCAN": 67, "PBEsol": 22}}, "VASP's_error_in_b_in_HSE06_percent": 3}}, "²⁷Al": {"I": "5/2", "γ/2π_MHz/T": 11.103, "Q_barn": 0.1466, "natural_abundance_percent": 100.0, "tests_on_radicals": {"with s-like spin": {"all_electron_a_in_HSE06_MHz": 640, "VASP's_error_percent": {"HSE06": -1, "r²SCAN": -5, "PBEsol": 0}}, "with pure p spin": {"all_electron_a_in_HSE06_MHz": -118, "VASP's_error_percent": {"HSE06": 4, "r²SCAN": 11, "PBEsol": -4}}, "VASP's_error_in_b_in_HSE06_percent": 0}}, "¹⁷O": {"I": "5/2", "γ/2π_MHz/T": -5.774, "Q_barn": -0.0256, "natural_abundance_percent": 0.038, "tests_on_radicals": {"with s-like spin": {"all_electron_a_in_HSE06_MHz": -275, "VASP's_error_percent": {"HSE06": 3, "r²SCAN": 15, "PBEsol": 6}}, "with pure p spin": {"all_electron_a_in_HSE06_MHz": -58.8, "VASP's_error_percent": {"HSE06": 5, "r²SCAN": 69, "PBEsol": 19}}, "VASP's_error_in_b_in_HSE06_percent": 2}}, "²⁹Si": {"I": "1/2", "γ/2π_MHz/T": -8.465, "natural_abundance_percent": 4.6832, "tests_on_radicals": {"with s-like spin": {"all_electron_a_in_HSE06_MHz": -416, "VASP's_error_percent": {"HSE06": 1, "r²SCAN": -5, "PBEsol": 2}}, "with pure p spin": {"all_electron_a_in_HSE06_MHz": -145, "VASP's_error_percent": {"HSE06": 3, "r²SCAN": -15, "PBEsol": 8}}, "VASP's_error_in_b_in_HSE06_percent": -1}}, "¹⁷⁷Hf": {"I": "7/2", "γ/2π_MHz/T": 1.728, "Q_barn": 3.37, "natural_abundance_percent": 18.6, "tests_on_radicals": {"with pure d spin": "none", "with s-like spin": {"all_electron_a_in_HSE06_MHz": 511, "VASP's_error_percent": {"HSE06": 10, "r²SCAN": 10, "PBEsol": 12}}, "VASP's_error_in_b_in_HSE06_percent": -7}}}, "about_the_shells": "No symmetry was imposed on the runs. The approximate point group has those of the crystal's operations that keep the nearby atoms within 0.07 Å (0.2 Å in a flexible network, if its bonds match), and the main spins and their couplings within 15%, in HSE06 or on a mesh if one was run. Spins and tensors are averaged over it, since the supercell and its k-point often have less symmetry than the defect. Where they split like nuclei by more than that, the group found is too low. A shell is the nuclei of one element that lie about as far from the defect's middle and whose principal values match within about 5% of the largest, by symmetry or by chance. Its values are their mean, and its place, neighbours and axis are those of one of them. Only the defect's own atoms, those with the most spin and the most strongly coupled are given, and none that lies nearly as close to the defect's image in the next cell. The values are for one frozen structure, whose spin can be gathered on fewer atoms than ESR finds. A real centre that hops or tunnels between like distortions shows their average, and one on another of the host's sites may differ.", "approximate_point_group": "C1", "shells": [{"nucleus": "¹⁴N", "count": 1, "role": "the defect's own and the one with the most spin in HSE06", "place_Å": "-0.19 0.91 0.29", "neighbours": "1 O at 1.43 Å, 1 Al at 1.94 Å and 1 Hf at 2.15 Å", "spin_on_each_atom": {"HSE06": 0.834, "DD-PBE0": 0.839, "r²SCAN": 0.813, "PBEsol": 0.746}, "spin_in_its_sphere_in_HSE06": {"s": 0.024, "p": 0.565}, "isotropic_a_MHz": {"HSE06": 37.3, "DD-PBE0": 38.1, "r²SCAN": 64.2, "PBEsol": 24.5}, "core's_part_of_a_in_HSE06_MHz": -43.3, "axial_b_MHz": {"HSE06": 43.4, "DD-PBE0": 43.7, "r²SCAN": 43.5, "PBEsol": 38.5}, "principal_values_in_HSE06_MHz": [124, -6.97, -5.25], "axis_of_b_in_HSE06": "0.89 0.21 -0.40", "quadrupole_coupling_eQVzz/h_MHz": {"HSE06": -7.75, "DD-PBE0": -7.8, "r²SCAN": -7.72, "PBEsol": -7.13}, "η_in_HSE06": 0.57}, {"nucleus": "²⁷Al", "count": 1, "role": "the defect's own", "place_Å": "0.19 -0.91 -0.29", "from_the_nearest_atom_with_the_most_spin_Å": 1.94, "neighbours": "3 O at 1.69 to 1.71 Å and 1 N at 1.94 Å", "spin_on_each_atom": {"HSE06": 0.001, "DD-PBE0": 0.001, "r²SCAN": -0.001, "PBEsol": 0.002}, "spin_in_its_sphere_in_HSE06": {"s": -0.002, "p": -0.004, "d": 0.001}, "isotropic_a_MHz": {"HSE06": -19.9, "DD-PBE0": -20.2, "r²SCAN": -21.6, "PBEsol": -17.6}, "axial_b_MHz": {"HSE06": 0.57, "DD-PBE0": 0.56, "r²SCAN": 0.4, "PBEsol": 0.59}, "principal_values_in_HSE06_MHz": [-20.7, -20.3, -18.8], "axis_of_b_in_HSE06": "-0.01 1.00 0.02", "quadrupole_coupling_eQVzz/h_MHz": {"HSE06": 13.5, "DD-PBE0": 13.6, "r²SCAN": 12.8, "PBEsol": 12.7}, "η_in_HSE06": 0.76}, {"nucleus": "¹⁷O", "count": 1, "place_Å": "-0.79 1.88 -0.56", "from_the_nearest_atom_with_the_most_spin_Å": 1.43, "neighbours": "1 N at 1.43 Å, 1 Si at 1.75 Å and 2 Hf at 2.42 to 2.43 Å", "spin_on_each_atom": {"HSE06": 0.051, "DD-PBE0": 0.05, "r²SCAN": 0.053, "PBEsol": 0.059}, "spin_in_its_sphere_in_HSE06": {"s": 0.001, "p": 0.03}, "isotropic_a_MHz": {"HSE06": -11.3, "DD-PBE0": -11.3, "r²SCAN": -20.3, "PBEsol": -8.73}, "core's_part_of_a_in_HSE06_MHz": 5.84, "axial_b_MHz": {"HSE06": -11.5, "DD-PBE0": -11.4, "r²SCAN": -10.8, "PBEsol": -11.7}, "principal_values_in_HSE06_MHz": [-34.2, 2.52, -2.13], "axis_of_b_in_HSE06": "0.94 0.16 -0.31", "quadrupole_coupling_eQVzz/h_MHz": {"HSE06": -12.2, "DD-PBE0": -12.3, "r²SCAN": -12.2, "PBEsol": -11.4}, "η_in_HSE06": 0.6}, {"nucleus": "²⁹Si", "count": 1, "place_Å": "0.44 2.34 -1.73", "from_the_nearest_atom_with_the_most_spin_Å": 2.55, "neighbours": "4 O at 1.60 to 1.75 Å", "spin_on_each_atom": {"HSE06": 0.009, "DD-PBE0": 0.009, "r²SCAN": 0.009, "PBEsol": 0.011}, "spin_in_its_sphere_in_HSE06": {"s": 0.003, "p": 0.007, "d": 0.002}, "isotropic_a_MHz": {"HSE06": -25.1, "DD-PBE0": -25.2, "r²SCAN": -26.8, "PBEsol": -25.5}, "axial_b_MHz": {"HSE06": -3.16, "DD-PBE0": -3.14, "r²SCAN": -3.16, "PBEsol": -3.3}, "principal_values_in_HSE06_MHz": [-31.4, -22.4, -21.5], "axis_of_b_in_HSE06": "-0.67 -0.27 0.69"}, {"nucleus": "¹⁷O", "count": 1, "place_Å": "1.53 2.49 -0.56", "from_the_nearest_atom_with_the_most_spin_Å": 2.49, "neighbours": "1 Si at 1.60 Å and 2 Hf at 2.13 to 2.33 Å", "spin_on_each_atom": {"HSE06": 0.049, "DD-PBE0": 0.048, "r²SCAN": 0.055, "PBEsol": 0.07}, "spin_in_its_sphere_in_HSE06": {"s": 0.001, "p": 0.042}, "isotropic_a_MHz": {"HSE06": -8.97, "DD-PBE0": -9.1, "r²SCAN": -12.0, "PBEsol": -6.51}, "core's_part_of_a_in_HSE06_MHz": 7.14, "axial_b_MHz": {"HSE06": -8.78, "DD-PBE0": -8.59, "r²SCAN": -9.84, "PBEsol": -11.6}, "principal_values_in_HSE06_MHz": [-26.5, -0.34, -0.05], "axis_of_b_in_HSE06": "0.17 0.87 -0.46", "quadrupole_coupling_eQVzz/h_MHz": {"HSE06": -2.9, "DD-PBE0": -2.92, "r²SCAN": -2.71, "PBEsol": -2.55}, "η_in_HSE06": 0.78}, {"nucleus": "¹⁷⁷Hf", "count": 1, "place_Å": "0.36 2.63 1.45", "from_the_nearest_atom_with_the_most_spin_Å": 2.15, "neighbours": "7 O at 2.01 to 2.43 Å and 1 N at 2.15 Å", "spin_on_each_atom": {"HSE06": -0.007, "DD-PBE0": -0.007, "r²SCAN": -0.009, "PBEsol": -0.006}, "spin_in_its_sphere_in_HSE06": {"d": -0.009}, "isotropic_a_MHz": {"HSE06": -14.6, "DD-PBE0": -14.8, "r²SCAN": -16.3, "PBEsol": -12.2}, "axial_b_MHz": {"HSE06": -0.75, "DD-PBE0": -0.77, "r²SCAN": -0.73, "PBEsol": -0.6}, "principal_values_in_HSE06_MHz": [-16.1, -14.5, -13.1]}, {"nucleus": "¹⁷⁷Hf", "count": 1, "place_Å": "-3.12 2.40 -0.17", "from_the_nearest_atom_with_the_most_spin_Å": 3.32, "neighbours": "8 O at 2.04 to 2.42 Å", "spin_on_each_atom": {"HSE06": 0.005, "DD-PBE0": 0.005, "r²SCAN": 0.005, "PBEsol": 0.006}, "spin_in_its_sphere_in_HSE06": {"p": 0.001, "d": 0.003}, "isotropic_a_MHz": {"HSE06": 7.59, "DD-PBE0": 7.58, "r²SCAN": 7.84, "PBEsol": 8.31}, "axial_b_MHz": {"HSE06": 1.13, "DD-PBE0": 1.12, "r²SCAN": 1.15, "PBEsol": 1.37}, "principal_values_in_HSE06_MHz": [9.86, 6.5, 6.4], "axis_of_b_in_HSE06": "0.99 -0.14 -0.10"}, {"nucleus": "¹⁷O", "count": 1, "place_Å": "-1.79 2.49 1.68", "from_the_nearest_atom_with_the_most_spin_Å": 2.65, "neighbours": "1 Si at 1.63 Å and 2 Hf at 2.16 to 2.29 Å", "spin_on_each_atom": {"HSE06": 0.014, "DD-PBE0": 0.013, "r²SCAN": 0.016, "PBEsol": 0.021}, "spin_in_its_sphere_in_HSE06": {"s": 0.001, "p": 0.011}, "isotropic_a_MHz": {"HSE06": -4.12, "DD-PBE0": -4.15, "r²SCAN": -4.95, "PBEsol": -3.44}, "core's_part_of_a_in_HSE06_MHz": 1.86, "axial_b_MHz": {"HSE06": -2.55, "DD-PBE0": -2.5, "r²SCAN": -2.97, "PBEsol": -3.44}, "principal_values_in_HSE06_MHz": [-9.23, -1.71, -1.43], "axis_of_b_in_HSE06": "-0.43 0.88 0.20", "quadrupole_coupling_eQVzz/h_MHz": {"HSE06": 3.24, "DD-PBE0": 3.24, "r²SCAN": 2.98, "PBEsol": 2.88}, "η_in_HSE06": 0.81}], "agreement_between_methods": {"about": "Each is against HSE06. The overlap is 1 − Σ|s − s′|/Σ(|s| + |s′|) over all atoms, and is 1 where their spins are the same. The counts and the mean are over the shells above that have a principal value of 5 MHz or more in HSE06, and the mean is of the changes' sizes, in the principal value whose axis lies nearest to that of HSE06's largest. DD-PBE0 has nearly HSE06's share of exact exchange in this host, so their agreement is little test.", "DD-PBE0": {"overlap_of_the_atoms'_spins": 0.99, "shells_with_the_same_sign_of_a": "8 of 8", "same_strongest_shell": true, "mean_change_in_the_largest_principal_value_percent": 1}, "r²SCAN": {"overlap_of_the_atoms'_spins": 0.97, "shells_with_the_same_sign_of_a": "8 of 8", "same_strongest_shell": true, "mean_change_in_the_largest_principal_value_percent": 13}, "PBEsol": {"overlap_of_the_atoms'_spins": 0.91, "shells_with_the_same_sign_of_a": "8 of 8", "same_strongest_shell": true, "mean_change_in_the_largest_principal_value_percent": 11}}, "host_crystal": {"space_group": "I4_1/amd", "primitive_cell_Å": ["3.2906 3.2906 2.9854", "-3.2906 -3.2906 2.9854", "3.2906 -3.2906 -2.9854"], "supercell_matrix": [[3, 1, 1], [-1, 0, 2], [-2, -3, -2]], "nearest_image_Å": 13.7}, "run_times": ["a rough start in PBEsol or PBEsol+U, an HSE06 relaxation, and the couplings in HSE06 and then in the three other methods, in VASP (180 atoms): 15,802 s on 16 vCPUs (AMD EPYC)."]}